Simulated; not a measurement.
{"formula": "TaV2InC2", "space_group": "P6_3/mmc", "property": "Bader charges", "method": {"name": "r²SCAN, with Bader's analysis of the density", "program": "our DFT code", "known_error": "In our tests on over 100 crystals, our DFT code's and VASP's mean charges of an element differed by 0.01 e in the median, and by about 0.3 e at most, in perchlorates, where our DFT code's match a calculation with all the electrons."}, "notes": ["A Bader charge is not an oxidation state: in a salt it's usually smaller, and in an alloy it also counts how the atoms share the space.", "Our own script averages the atoms' charges, and gives any maximum of the density on a bond between two like atoms of a non-metal or metalloid to those atoms.", "Electrons between the atoms, as in an electride, count as an atom's unless the density has a maximum there.", "The values leave out spin–orbit coupling.", "The remaining notes are on the crystal's structure and ground state.", "r²SCAN can give a metal moments that are too large, or that the real one lacks, and can choose the wrong order."], "caution": "The crystal's structure or ground state is in some doubt; see the notes after the results.", "structure": {"cell": {"a": 3.062, "c": 18.781}, "sites": [["Ta", "2a", 0, 0, 0], ["V", "4f", "1/3", "2/3", 0.1257], ["In", "2b", 0, 0, 0.25], ["C", "4f", "1/3", "2/3", 0.5722]], "relaxed_in": "r²SCAN", "starting_structure": "a calculated one, made by putting other elements into a structure from the Materials Project or the Crystallography Open Database and relaxing it with the learned potential PET-OMat"}, "values": {"mean_charges_e": {"Ta": 1.88, "V": 1.19, "In": -0.48, "C": -1.9}, "mean_basin_volumes_Å3": {"Ta": 10.7, "V": 10.3, "In": 22.3, "C": 11.4}}, "ground_state": {"method": "r²SCAN", "program": "our DFT code", "energy_above_hull_meV_per_atom": 8, "magnetic_order": "antiferromagnetic"}, "notes_on_the_results": {"notes": ["The remaining notes are on the crystal's structure and ground state.", "In its magnetic order, a distortion shifts atoms by up to 0.01 Å, which is averaged out in the structure that is given."]}, "run_times": {"this_property": ["Our DFT code, r²SCAN single point with Bader charges (24 atoms, 384 k-points, spin-polarised): 67 s on 16 vCPUs (AMD EPYC)."]}}